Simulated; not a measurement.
{"formula": "Ba3Pu2MoO9", "space_group": "P2/m", "property": "magnetic ground state among collinear orders", "method": {"name": "r²SCAN", "program": "dft", "known_error": "On compounds of Ce, Yb and the actinides in our tests, it told rightly whether a magnet has a net moment or is an antiferromagnet in 29 of 41, and gave moments to 30 of 43 that have no magnetic order."}, "notes": ["The moments are spins alone, and a site's is that within a sphere whose radius is about 0.4 of its atom's shortest bond. That holds only a third to three quarters of a 4d or 5d ion's spin.", "A label such as Pu1 counts that element's sites, in the structure's order.", "The values with spin–orbit coupling rest on a further run, with no atom moved and the spins started along c. All the others leave it out. A small change in an actinide's spin doesn't show that the coupling matters little.", "The polarisation is averaged over about 0.1 eV.", "A partly filled 5f shell has several states in r²SCAN, and a calculation can end in one that is up to 0.1 eV per atom above the lowest, with another gap and another ranking of the magnetic orders. An order of the 5f electrons can distort a crystal far more here than it really does: in our tests it strained a cubic one by 3.5%.", "The moments on plutonium are the spins alone, without the orbital moment, which opposes the spin and is usually as large or larger. The real moments on plutonium, and their order, may be quite different, or they may vanish.", "Without a U, r²SCAN can turn an insulating oxide or halide with moments into a metal.", "r²SCAN can give a metal moments that are too large, or that the real one lacks, and can choose the wrong order."], "caution": "Some of these results are doubtful; see the notes after them.", "structure": {"cell": {"a": 7.449, "b": 6.067, "c": 10.518, "beta": 90.1}, "sites": [["Ba", "1a", 0, 0, 0], ["Ba", "1f", 0, 0.5, 0.5], ["Ba", "2m", 0.3348, 0, 0.3322], ["Ba", "2n", 0.3371, 0.5, 0.8347], ["Pu", "2m", 0.1768, 0, 0.6673], ["Pu", "2n", 0.1783, 0.5, 0.1678], ["Mo", "1d", 0.5, 0, 0], ["Mo", "1h", 0.5, 0.5, 0.5], ["O", "1b", 0, 0.5, 0], ["O", "1c", 0, 0, 0.5], ["O", "2m", 0.3241, 0, 0.8495], ["O", "2n", 0.3412, 0.5, 0.3518], ["O", "4o", 0.0104, 0.2467, 0.2542], ["O", "4o", 0.3479, 0.2659, 0.5857], ["O", "4o", 0.3556, 0.2399, 0.0877]], "relaxed_in": "r²SCAN", "starting_structure": "a calculated one from the Alexandria database"}, "values": {"magnetic_order": "ferromagnetic", "kind_of_order_is_decided_in_this_method": false, "net_moment_μB_per_formula_unit": 10.0, "magnetisation_T": 0.49, "site_moments_μB": {"Pu1": 3.59, "Pu2": 3.6, "Mo1": 1.11, "Mo2": 0.78, "O2": -0.04, "O5": -0.04}, "spin_polarisation_at_fermi_level_percent": 100, "whole_band_gap_of_the_insulating_spin_eV": 3.74, "with_spin_orbit": {"sizes_of_spin_moments_μB": {"Pu": 3.41, "Mo": {"from": 0.8, "to": 1.12}}, "net_spin_moment_μB_per_formula_unit": 9.67}, "without_it_on_the_same_k_points": {"sizes_of_spin_moments_μB": {"Pu": 3.6, "Mo": {"from": 0.78, "to": 1.1}}, "net_spin_moment_μB_per_formula_unit": 10.0}, "list_of_orders_from_another_structure_or_filling": [{"order": "spins opposed in 1/3 of the Mo–Pu pairs at 4.24 Å and 2/3 of the Pu–Pu pairs at 4.37 Å", "energy_meV_per_magnetic_atom": -31}, {"order": "spins opposed in none of the Mo–Pu pairs at 4.24 Å and all of the Pu–Pu pairs at 4.37 Å", "energy_meV_per_magnetic_atom": -29}, {"order": "spins opposed in 2/3 of the Mo–Pu pairs at 4.24 Å and 2/3 of the Pu–Pu pairs at 4.37 Å", "energy_meV_per_magnetic_atom": -26}, {"order": "spins opposed in all of the Mo–Pu pairs at 4.24 Å and all of the Pu–Pu pairs at 4.37 Å", "energy_meV_per_magnetic_atom": -10.2}, {"order": "parallel spins", "energy_meV_per_magnetic_atom": 0}]}, "ground_state": {"method": "r²SCAN", "program": "dft", "energy_above_hull_meV_per_atom": 44}, "notes_on_the_results": {"notes": ["By their coarse meshes of k-points, the list's energies can be several meV off.", "The crystal's relaxation began in space group P-3m1 with 15 atoms in the primitive cell, and didn't keep that symmetry.", "The magnetic order is undecided, since an order that lay near or below parallel spins in rougher runs has no final run on this structure. The values are for the lowest that has one. The pairs that O bridges at over 140° are Mo–O–Pu at 4.25 Å (170 to 176°); and Pu–O–Pu at 4.39 Å (176 to 180°) and 4.41 Å (180°).", "This is the lowest state found from 14 collinear starts. The list's distances and energies, per Pu or Mo atom, are from rougher runs with fewer k-points, on the structure to which parallel spins first relaxed. With the two compared states relaxed and with the full k-points, the best other state (spins opposed in 2/3 of the Mo–Pu pairs at 4.24 Å and 2/3 of Pu–Pu at 4.37 Å) lies 13.4 meV per Pu or Mo atom higher. The list leaves out further states, from −24 up.", "Parallel spins gain 56 meV per Pu or Mo atom on leaving the crystal's symmetry, under which the electrons share a degenerate level's orbitals equally. That comes from filling some of those orbitals rather than others, together with the distortion, and mostly from the filling if the atoms hardly move.", "Another order, which lay 21 meV per Pu or Mo atom below parallel spins in the rougher runs, has no final run on this state's structure. So their lead may be smaller.", "The list is from before parallel spins gained 56 meV per Pu or Mo atom, so its differences hold much of that gain, and aren't couplings of the spins.", "It is a half-metal, with its gap in the minority spin. r²SCAN puts the filled 5f levels of plutonium too high and the empty ones too low, which can close a gap, and then makes its magnetic order and spin polarisation unreliable."]}}